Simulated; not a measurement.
{"formula": "CoNi3Rh2", "space_group": "C2/m", "property": "plasma frequency and Fermi velocity", "method": {"name": "r²SCAN", "program": "The DFT code and BoltzTraP2 26.3.1", "known_error": "In our tests on 28 metals, its plasma frequencies missed the measured ones by 13% in the median and were mostly too high, most of all in the magnets Fe and FeSn, at 1.7 and 2.6 times the measured."}, "notes": ["BoltzTraP2 interpolated the bands from 2008 irreducible k-points. The sums over the Fermi surface are at 300 K, without spin–orbit coupling. The plasma frequency is Drude's, unscreened. All electrons are taken to have one mean free path λ, which isn't calculated. Correlations that make electrons heavier are left out.", "These are the figures of the magnetic order that is given, and can change much with that order.", "The remaining notes are on the crystal's structure and ground state.", "r²SCAN puts the magnetic metals Cr, Fe and Co too low in energy beside many of their compounds, so one that has been made can seem unstable, most of all where that element is among its competing phases.", "r²SCAN can give a metal moments that are too large, or that the real one lacks, and can choose the wrong order."], "caution": "The crystal's structure or ground state is in some doubt; see the notes after the results.", "structure": {"cell": {"a": 12.541, "b": 2.596, "c": 4.422, "beta": 95.86}, "sites": [["Co", "2a", 0, 0, 0], ["Ni", "2d", 0, 0.5, 0.5], ["Ni", "4i", 0.1629, 0, 0.3884], ["Rh", "4i", 0.3361, 0, 0.1171]], "relaxed_in": "r²SCAN", "starting_structure": "a calculated one from the Alexandria database"}, "values": {"plasma_frequency_eV": 5.11, "rms_fermi_velocity_1e5_m_per_s": 3.42, "resistivity_times_mean_free_path_1e-16_ohm_m2": 7.98, "lowest_plasma_frequency_eV": 4.31, "highest_plasma_frequency_eV": 6.17, "resistivity_times_mean_free_path_along_best_axis_1e-16_ohm_m2": 5.59, "resistivity_times_mean_free_path_along_worst_axis_1e-16_ohm_m2": 11.4, "spin_polarisation_of_current_percent": 21}, "ground_state": {"method": "r²SCAN", "program": "dft", "energy_above_hull_meV_per_atom": 48, "magnetic_order": "ferromagnetic"}, "notes_on_the_results": {"notes": ["The plasma frequency is 6.17 eV along b, 4.64 at 31° from [10−1] and 4.31 at 21° from [101], with a root mean square of 5.11.", "The resistivity times λ is 5.59 × 10⁻¹⁶ Ω m² along b, 9.12 at 16° from c and 11.4 at 16° from the normal to the bc plane, with a harmonic mean of 7.98.", "The mean plasma frequency is 3.98 eV for the majority spin and 3.20 eV for the minority spin, which add in squares. In these sums the two spins have 0.21 and 0.80 states per eV and atom, with root-mean-square velocities of 5.86 and 2.41 × 10⁵ m/s. With one relaxation time, the current's spin polarisation is 21%, in favour of the majority spin.", "The remaining notes are on the crystal's structure and ground state.", "The ground state leaves out spin–orbit coupling, which is strong on Rh, and can change or remove the moments, and with them the order and any gap."]}, "run_times": {"this_property": ["r²SCAN single point with band energies, 9 runs (6 atoms, 1,200 k-points, spin-polarised): from 20 s (bands at 502 k-points) to 29 s (bands at 320 k-points) on 16 vCPUs, summing to 3.6 min.", "BoltzTraP2, band interpolation and Boltzmann transport, 3 runs (6 atoms): from 19 s (20 bands, 266 irreducible k-points) to 38 s (21 bands, 2,008 irreducible k-points) on 4 vCPUs (AMD EPYC), summing to 78 s.", "Together these used 62 vCPU-minutes."]}}